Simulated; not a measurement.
{"formula": "Ta3NiC", "space_group": "Cmcm", "property": "electric field gradients and quadrupole couplings", "method": {"name": "r²SCAN", "program": "our DFT code", "known_error": "In our tests on 74 crystals, 83 quadrupole couplings of various elements lay typically 10% from the measured ones, and within 25% four times in five, though small ones can be far off."}, "notes": ["The gradients are for atoms at rest. Vzz is the tensor's principal value of largest size. A coupling is the size of eQVzz/h, for the isotope's tabulated quadrupole moment Q (Stone, IAEA, INDC(NDS)-0833, 2021). A site's number counts its element's sites in the structure's order.", "Spin–orbit coupling is left out, which can move the gradients at and beside Ta. In our tests it moved some heavy elements' by next to nothing, and Bi's in Bi₂Se₃ by over half.", "The gradient at Ni is less sure than the known error says. In our repeats of gradients over 0.3 × 10²¹ V/m² that passed our other checks, our DFT code's and VASP's sizes differed by over a quarter at 17 of 48 sites of Ni and 12 of 44 of Ir, against 4% of all others."], "caution": "Some of these results are doubtful; see the notes after them.", "values": {"sites": {"Ta1": {"Vzz_1e21_V_per_m2": -24.1, "asymmetry": 0.44, "isotope": "181Ta", "quadrupole_coupling_size_MHz": 1847, "highest_NQR_line_MHz": 388}, "Ta2": {"Vzz_1e21_V_per_m2": 14.4, "asymmetry": 0.09, "isotope": "181Ta", "quadrupole_coupling_size_MHz": 1104, "highest_NQR_line_MHz": 236}, "Ni": {"Vzz_1e21_V_per_m2": -6.43, "asymmetry": 0.4, "Vzz_axis": "along c", "isotope": "61Ni", "quadrupole_coupling_size_MHz": 25.2, "highest_NQR_line_MHz": 12.9}, "C": {"Vzz_1e21_V_per_m2": 0.16, "asymmetry": 0.88}}}, "structure": {"cell": {"a": 3.179, "b": 10.482, "c": 8.379}, "sites": [["Ta", "4c", 0, 0.0582, 0.25], ["Ta", "8f", 0, 0.3659, 0.0562], ["Ni", "4c", 0, 0.7462, 0.25], ["C", "4a", 0, 0, 0]], "relaxed_in": "r²SCAN", "starting_structure": "a calculated one from the Alexandria database"}, "ground_state": {"method": "r²SCAN", "program": "our DFT code", "energy_above_hull_meV_per_atom": 58, "magnetic_order": "none"}, "notes_on_the_results": {"notes": ["By Löwdin's projections, Ni's d orbitals hold 8.72 electrons, and dxy + dx²−y² − (dxz + dyz)/2 − dz² is −0.04, with z along the axis of Vzz. These counts move charge from anions to cations, so they compare only between sites with like neighbours, and to about 0.03 electron. A positive imbalance makes Vzz more positive, but uneven p orbitals, which aren't counted, often outweigh it.", "At Ta1, Ta2 and C, a coarser mesh of k-points may change the gradient by up to a quarter, or by 0.04 × 10²¹ V/m² where it is small.", "Where the asymmetry is near 1, Vzz's sign and axis say little."]}, "run_times": {"this_property": ["Our DFT code, r²SCAN single point with electric field gradients, 2 runs (10 atoms): 8 s (1,280 k-points) and 29 s (3,024 k-points) on 16 vCPUs.", "Our DFT code, r²SCAN single point (10 atoms, 648 k-points): 62 s on 4 vCPUs (Intel Xeon).", "Together these used 14 vCPU-minutes."]}}